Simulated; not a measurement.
{"formula": "EuPb2Bi", "space_group": "P4/mmm", "property": "relaxed structure and formation energy", "method": {"name": "r²SCAN+rVV10", "program": "our DFT code"}, "notes": ["A learned potential took the relaxation's first steps, and DFT finished it. No distortion of lower symmetry was looked for, except any that an order of spins or orbitals brings, so the crystal may be unstable against one.", "The hull is built from a list of measured and predicted phases of these elements, in the same method. Most of those were relaxed by a learned potential and then loosely by DFT, which in a few left the potential's cell as it was.", "Without spin–orbit coupling, which lowers free atoms of Tl, Pb, Bi and Po, the cohesive energy is too high.", "The states at the Fermi level are averaged over about 0.1 eV.", "Our list of phases has no other structure of this formula, so none was compared.", "r²SCAN puts Eu's filled 4f levels too high, which narrows the gap of a compound of divalent Eu or closes it, and its volume can be 5% too small."], "caution": "Some of these results are doubtful; see the notes after them.", "values": {"formation_energy_eV_per_atom": -0.53, "energy_above_hull_meV_per_atom": 12, "cohesive_energy_eV_per_atom": 3.32, "band_gap_eV": 0.0, "states_at_fermi_level_per_eV_per_atom": 0.63, "unenhanced_sommerfeld_coefficient_mJ_per_K2_per_mol_of_atoms": 1.49, "density_g_per_cm3": 10.78, "volume_Å3_per_atom": 29.85, "magnetic_order": "antiferromagnetic", "kind_of_order_is_decided_in_this_method": true, "net_moment_μB_per_formula_unit": 0.0, "formation_energy_with_spin_orbit_eV_per_atom": -0.56, "band_gap_with_spin_orbit_eV": 0.0, "states_at_fermi_level_with_spin_orbit_per_eV_per_atom": 0.66, "dimensions_of_bonding": 3, "is_polar": false, "nearest_neighbours_Å": {"Eu–Bi": 3.42, "Pb–Pb": 3.42}, "neighbours": {"Eu": "4 Bi at 3.42 Å and 8 Pb at 3.52 Å [cuboctahedron]", "Pb": "4 Pb at 3.42 Å, 4 Eu at 3.52 Å and 4 Bi at 3.52 Å", "Bi": "4 Eu at 3.42 Å and 8 Pb at 3.52 Å [cuboctahedron]"}, "lowest_mixture_of_other_formulas": [{"formula": "EuPb3", "space_group": "Pm-3m", "share_of_atoms": 0.5, "formation_energy_eV_per_atom": -0.511, "structure_is_from": "the Materials Project"}, {"formula": "EuBi2", "space_group": "Cmcm", "share_of_atoms": 0.375, "formation_energy_eV_per_atom": -0.763, "structure_is_from": "the Materials Project"}, {"formula": "Pb", "share_of_atoms": 0.125}], "energy_above_that_mixture_meV_per_atom": 12}, "structure": {"cell": {"a": 4.835, "c": 5.107}, "sites": [["Eu", "1a", 0, 0, 0], ["Pb", "2e", 0, 0.5, 0.5], ["Bi", "1c", 0.5, 0.5, 0]], "relaxed_in": "r²SCAN+rVV10", "before_relaxation": {"source": "a calculated one from the Alexandria database", "space_group": "P4/mmm", "cell": {"a": 4.895, "c": 5.178}, "sites": [["Eu", "1a", 0, 0, 0], ["Pb", "2e", 0, 0.5, 0.5], ["Bi", "1c", 0.5, 0.5, 0]]}}, "notes_on_the_results": {"notes": ["The values with spin–orbit coupling rest on a further run, with no atom moved and the spins started along c. All the others leave it out. In our tests on six compounds, our DFT code and VASP differed by 0.01 eV per atom on average in the coupling's effect on the formation energy. The coupling's change in the states at the Fermi level is only rough, above all near a band's edge, since its tetrahedra aren't corrected for the bands' curvature.", "The formation energy is relative to distorted bcc Eu (antiferromagnetic in r²SCAN+rVV10), fcc Pb and rhombohedral Bi.", "The relaxed crystal is itself among the listed phases, one from Alexandria.", "r²SCAN+rVV10 can choose the wrong magnetic order in a metal."], "on_the_method": {"known_error": "On compounds with a large volume per atom in our tests, it missed measured formation enthalpies by 0.06 eV per atom and volumes by 1.7% on average. Its competing phases and elements may have used any of our builds. Put on one zero, their energies agreed within 0.13 meV per atom in nine of ten, but about one magnetic run in fifty ended in another state."}}, "run_times": {"relaxation_and_ground_state": ["The learned potential PET-OMat, first guess at the structure, which DFT may not use (4 atoms): 11 s on 4 vCPUs (AMD EPYC).", "Our DFT code, r²SCAN+rVV10 single point, 7 runs (spin-polarised): from 5 s (4 atoms, 5×5×5 k-mesh) to 24 s (8 atoms, 128 k-points, light settings) on 4 vCPUs, summing to 87 s.", "Our DFT code, r²SCAN+rVV10 single point, 2 runs (8 atoms, 128 k-points, spin-polarised, light settings): 6 s each on 16 vCPUs (Intel Xeon).", "Our DFT code, r²SCAN+rVV10 relaxation (4 atoms, 320 k-points, spin-polarised, 6 steps): 25 s on 4 vCPUs (Intel Xeon 6975P-C).", "Our DFT code, r²SCAN+rVV10 relaxation (4 atoms, 1,764 k-points, spin-polarised, 4 steps): 4 s on one H100 GPU.", "Our DFT code, r²SCAN+rVV10 single point with band energies (8 atoms, 384 k-points, bands at 121 k-points, spin-polarised): 17 s on 16 vCPUs (Intel Xeon).", "Our DFT code, r²SCAN+rVV10 single point with density of states (8 atoms, 72 k-points, 576-point k-mesh for the density of states, spin-polarised): 25 s on 4 vCPUs (Intel Xeon 6975P-C).", "Our DFT code, r²SCAN+rVV10+SOC single point with density of states (8 atoms, 72 k-points, 576-point k-mesh for the density of states): 51 s on 4 vCPUs (Intel Xeon 6975P-C).", "Together these used 21 vCPU-minutes and 4 s of an H100."]}}